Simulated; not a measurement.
{"fragment": "Ni", "formula": "Ni", "covered_by": "Si*, 18 in the cell, or 15.6 a nm²", "face": "NiSi₂(111)", "about": "Part of a network of reactions for the thermal atomic layer deposition of NiSi2 on itself. The slab was cut from the crystal at rev-vdW-DF2's lattice (a = 5.437 Å), and is 10.9 Å thick, with its lowest 50% of atoms held and Si outermost. In rev-vdW-DF2 it had the lowest surface energy of 18 endings of 9 low-index faces that aren't polar, each in its smallest cell, at chemical potentials midway between those of the film's equilibria with its two neighbouring solids. In rev-vdW-DF2's tests of this slab with Cl, CO and an adatom, a finer k-mesh than the energies' moved an energy of adsorption by up to 0.02 eV (2.5%), a wider cell (where the site was the same) by 0.009 eV (1.1%), and more held layers by 0.01 eV (1.2%), where the percentages are of those energies' mean size.", "method": "Plane-wave PAW DFT in our DFT code. rev-vdW-DF2 made the structures and vibrations, from starts that learned potentials proposed, and r²SCAN+rVV10, optB88-vdW and RPBE are single points on those structures. optB88-vdW is close kin to rev-vdW-DF2, so their agreement shows little. RPBE has no dispersion, so it binds large fragments too weakly, to the slab and to each other. A star marks what is adsorbed. Energies are electronic, with no zero-point energy unless they say so. PET-MAD ran with D3 dispersion. The slab is Ni36Si72, with its lowest 54 atoms held, in a cell of 1.15 nm² by 27.5 Å, with a dipole correction. Its k-mesh is 2×2 shifted for structures and 3×3 shifted for energies, which are extrapolated from a Gaussian smearing of 0.2 eV. Each energy had a search for lower electronic states. rev-vdW-DF2's also tested for a magnet, and the other methods have spin only where it found one. In a bond or a structure the slab's atoms are marked (s) and the layer's (l), and z is from the slab's highest atom under the layer alone. Atoms count as bonded within 1.22 times the sum of their covalent radii plus 0.1 Å, and hollows of different stacking aren't told apart. Wavenumbers are with the slab held still, so by the reduced mass the stretch of a bond to one of its atoms is too low, by up to about half where that atom is much the lighter. The layer is held still too, so the stretch of a heavy atom's bond to one of its light atoms can be several times too low. The layer serves as the surface. Its atoms stay near their places in the lowest arrangement found in which all touch the slab, and none of the slab's moves by over about 1.8 Å. Each energy is taken against that layer alone. Whatever the equation names is added to the whole layer. Whether such a layer would form, or last at a process's temperature, isn't tested here.", "the_layer_alone_in_rev-vdW-DF2": {"copies_by_their_bonds": {"Si to 1 Ni and 3 Si": 9, "Si to 1 Si": 9}, "contacts_of_bonding_length_between_copies": {"Si–Si": 27}}, "known_errors": ["Against 9 binding energies of H, O and small molecules on Ru, Rh and Ir, derived from measurements, the mean absolute error was 0.33 eV (29% of the mean size) in rev-vdW-DF2, 0.49 (43%) in r²SCAN+rVV10, 0.33 (29%) in optB88-vdW and 0.29 (25%) in RPBE. In rev-vdW-DF2, all of them were too strong. RPBE's error is mostly that of NH₃ and two alkanes, which it binds too weakly or not at all. In rev-vdW-DF2, 7 differences between them of over 0.2 eV (0.61 on average) were 25% off, and 100% had the right sign. So rev-vdW-DF2 missed our pass mark (0.2 eV and 25%, with differences under 50% off and 85% right in sign). Trends between faces are barely tested. No measured case had a halogen, a precursor or a large ligand, or was on Mo or a compound.", "That check is of clean faces. Among spectators only two values were checked, water's binding among O on Ru and CO's barrier to burning among O on Rh (with 0.44 of a layer, against the measured 0.5), and the mean absolute error was 0.18 eV (20% of the mean size) in rev-vdW-DF2, 0.33 (37%) in r²SCAN+rVV10, 0.18 (21%) in optB88-vdW and 0.27 (30%) in RPBE. These are too few for a pass.", "A lower arrangement may exist. A fragment that is no step's reactant has seldom had such a start.", "Of 161 random states and tops on covered faces, a search twice as long from another seed found one lower by over 0.1 eV for 29 (18%), by 1.12 eV at most, and only a higher one for 25. It found one for 1 of the 2 that had none.", "In 14 random cases with no spin in the narrower cells, VASP's r²SCAN+rVV10 gave the saddles' heights over their two ends within 0.008 eV of this program's on average (1.0% of their mean size), and 0.04 eV at worst."], "search": "The learned potential PET-MAD relaxed 32 starts. Another learned potential relaxed the lowest again, with more starts. DFT relaxed 2 of the proposed structures.", "reaction": "Ni(solid) → Ni*", "its_energy_eV": {"covered": {"rev-vdW-DF2": -0.12, "r²SCAN+rVV10": -0.1, "optB88-vdW": 0.01, "RPBE": -0.2, "range": "0.21 eV, 195% of their mean size (0.13 eV without RPBE)", "signs": "too near zero to tell"}, "clean": {"rev-vdW-DF2": -0.28, "r²SCAN+rVV10": -0.28, "optB88-vdW": -0.23, "RPBE": -0.4}}, "rise_from_the_clean_face_eV": {"rev-vdW-DF2": 0.16, "r²SCAN+rVV10": 0.18, "optB88-vdW": 0.24, "RPBE": 0.2, "range": "0.08 eV, 41% of their mean size (0.08 eV without RPBE)", "signs": "agree"}, "in_rev-vdW-DF2": {"bonded": "Ni to 6 Si", "bonded_on_the_clean_face": "Ni to 3 Ni and 4 Si", "bonds_to_the_slab_Å": {"Ni1–Si(l)": [2.28, 2.28, 2.29, 2.4, 2.41, 2.41]}, "bader_charge_e": -0.34, "work_function_eV": {"the_layer_alone": 4.77, "with_it": 4.78}, "wavenumbers_cm-1": "143 194 199", "structure_Å": "Ni1 0.00 0.00 2.74; Si(l) 1.84 -1.06 1.63; Si(l) -0.01 2.14 1.63; Si(l) 1.97 1.14 2.72; Si(l) -1.85 -1.06 1.63; Si(l) 0.00 -2.28 2.72; Si(l) -1.98 1.14 2.70"}, "run_times": ["a search for a fragment's layers with the learned potential PET-MAD (129 atoms): 3,088 s on 16 vCPUs (AMD EPYC).", "anneals by molecular dynamics, and relaxations with a learned potential, and not DFT (126 atoms): 99 s on one shared H100.", "relaxations with a learned potential, and not DFT, 2 runs (126 to 127 atoms): 1 to 5 s each on one shared H100.", "rev-vdW-DF2 relaxation of a slab in our DFT code, 3 runs (126 to 127 atoms): 89 to 218 s each on 16 vCPUs (AMD EPYC).", "rev-vdW-DF2 single point on a slab in our DFT code, with a search for lower electronic states, 3 runs (126 to 127 atoms): 58 to 525 s each on 16 vCPUs (AMD EPYC).", "a search for a fragment's poses with the learned potential PET-MAD (127 atoms): 172 s on 16 vCPUs (Intel Xeon).", "r²SCAN+rVV10 single point on a slab in our DFT code, with a search for lower electronic states, 2 runs (126 to 127 atoms): 207 to 252 s each on 16 vCPUs (AMD EPYC, Intel Xeon).", "optB88-vdW single point on a slab in our DFT code, with a search for lower electronic states, 2 runs (126 to 127 atoms): 62 to 95 s each on 16 vCPUs (AMD EPYC).", "RPBE single point on a slab in our DFT code, with a search for lower electronic states, 2 runs (126 to 127 atoms): 48 to 57 s each on 16 vCPUs (AMD EPYC).", "rev-vdW-DF2 force constants of an adsorbate by finite differences in our DFT code (127 atoms): 109 s on 16 vCPUs (AMD EPYC)."]}